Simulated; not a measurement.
{"molecule": "SiCl4", "what": "The cross section and rate for the ionisation of silicon tetrachloride by electrons, with its polarisability, in the gas", "formula": "Cl4Si", "about": "Each species is calculated as one molecule in vacuum, in its lowest form found. Molecules are chosen to fill series, and some have never been made.", "series": ["The ions of MCl4, in the gas", "The ions of SiCl3X, in the gas", "The ions of SiX4, in the gas", "The ions of SiH₄₋ₙClₙ, in the gas", "The ions of SiMe₄₋ₙClₙ, in the gas", "The ions of SiEt₄₋ₙClₙ, in the gas", "The ions of Si(iPr)₄₋ₙClₙ, in the gas", "The ions of Si(CF3)₄₋ₙClₙ, in the gas", "The ions of Si(vinyl)₄₋ₙClₙ, in the gas", "The ions of Si(SiH3)₄₋ₙClₙ, in the gas", "The ions of SiF₄₋ₙClₙ, in the gas", "The ions of SiClₙ, in the gas", "The ions of SiCl₄₋ₙBrₙ, in the gas", "The ions of SiCl₄₋ₙIₙ, in the gas", "The ions of SiCl₄₋ₙ(NCO)ₙ, in the gas", "The ions of SiCl₄₋ₙ(NH2)ₙ, in the gas", "The ions of SiCl₄₋ₙ(NMe2)ₙ, in the gas", "The ions of SiCl₄₋ₙ(OH)ₙ, in the gas", "The ions of SiCl₄₋ₙ(OMe)ₙ, in the gas", "The ions of SiCl₄₋ₙ(OEt)ₙ, in the gas", "The ions of SiCl₄₋ₙ(SH)ₙ, in the gas"], "method": {"structure": "The lowest form found of the neutral, a singlet, from starts that the learned potential OrbMol-v2 proposed. It was relaxed in ωB97X-D3(BJ), in PySCF.", "cross_section": "The binary-encounter-Bethe (BEB) model of Kim and Rudd (Phys. Rev. A 50, 3954), a formula with no fitted constant, on the binding and kinetic energies of Hartree–Fock orbitals from PySCF 2.15.1. Those are in def2-TZVP. The level with the largest share (94%) of the orbital that ωB97X-D3(BJ)'s ion lacks is moved to ωB97M-V's vertical ionisation energy, as is any that lies above that, and the others keep Hartree–Fock's energies, which are often too deep. The rates depend strongly on those levels, so they're rougher than the peak. It's the total over all the ions that a collision gives, but leaves out excitation followed by autoionisation. Orbitals of like energies are listed together. Atoms beyond Ne have that basis uncontracted, and SBKJC core potentials, after Huo and Kim (Chem. Phys. Lett. 319, 576). Ionisation from those cores is left out.", "on_G₀W₀'s_levels": "The same sum, on ωB97X-D3(BJ)'s orbitals in that basis, with their binding energies from PySCF's G₀W₀ (density-fitted, by analytic continuation), and with no level moved. Each estimates a band of the photoelectron spectrum, without spin–orbit coupling, though beyond about 20 eV a real band often breaks up into satellites. Levels that DFT puts deeper than 40 eV only keep DFT's energies, and are marked so. A level's make-up is Löwdin's, in the free atoms' orbitals.", "dipole_and_polarisability": "ωB97M-V without its VV10 term, in PySCF, with all electrons in x2c-TZVPPall and diffuse functions. The polarisability is the electronic part alone, from the dipole in small static fields."}, "checks_against_measurements": ["On 13 measured peak cross sections of main-group molecules (etchants, CO2 and halides of Si, Ga, Ge and Sn), BEB on Hartree–Fock's levels is off by a mean of 1.54 Å² (20.6%), and it misses the limits that were set beforehand (20% in values, 50% in their differences, and 85% of those with the right sign). Its mean signed error is -9.8%, and its largest is 3.71 Å². Its differences between related molecules are 38% off, and 10 of the 11 that are clearly not zero have the right sign. On those 13, BEB on G₀W₀'s levels is off by 22.7%, and misses the limits too. On 7 more (alcohols, oxides of nitrogen and C2H2), which are too few to judge, the two are off by 12.5% and 20.6%, or 16.1% and 19.5% with a rough value for SiMe4.", "The rates, and the cross sections away from the peak, aren't checked.", "On 240 measured photoelectron bands up to 20 eV, of 50 small closed-shell molecules with no metal (matched in order), G₀W₀ is off by a mean of 0.24 eV (1.6%) and at most 1.0 eV, which passes the limit of 3% that was set beforehand. On 58 measured first bands of closed shells, many with heavy atoms, G₀W₀ is off by a mean of 0.15 eV (1.3%) and at most 0.5 eV, which passes the limit of 3% that was set beforehand. Radicals' aren't checked.", "On 16 measured polarisabilities (of hydrides, halides, three metallocenes and OsO4), ωB97M-V is off by a mean of 0.31 Å³ (3.6%), which passes the limit of 6% that was set beforehand, as do its trends. Its mean signed error is -2.2%, and its largest is 0.93 Å³. Its differences between related molecules are 11% off, and 23 of the 23 that are clearly not zero have the right sign."], "vertical_ionisation_energy_eV": {"ωB97M-V": 11.92, "PBE0-D3(BJ)": 11.45, "r²SCAN-D4": 11.13, "B2GP-PLYP-D3(BJ)": 11.79, "CCSD(T)": 12.08}, "Hartree–Fock_orbitals_[binding_eV,kinetic_eV,electrons]": [[12.9, 25.1, 6, "moved to the ionisation energy"], [13.7, 24.0, 6], [14.2, 21.9, 4], [16.3, 21.0, 6], [19.6, 18.0, 2], [30.5, 14.9, 6], [32.0, 11.8, 2]], "BEB_cross_section_Å²": {"12 eV": 0.0231, "15 eV": 1.28, "20 eV": 4.74, "30 eV": 9.61, "50 eV": 13.6, "70 eV": 14.3, "100 eV": 13.8, "200 eV": 10.7, "500 eV": 6.12, "1000 eV": 3.67}, "its_peak": {"eV": 72, "Å²": 14.3}, "BEB_rate_coefficient_for_Maxwellian_electrons_m³_per_s": {"kT = 2 eV": {"value": 1.7e-16, "with_the_methods'_highest_and_lowest_ionisation_energies": [1.6e-16, 2.5e-16]}, "kT = 3 eV": {"value": 1.9e-15, "with_the_methods'_highest_and_lowest_ionisation_energies": [1.9e-15, 2.4e-15]}, "kT = 5 eV": {"value": 1.6e-14, "with_the_methods'_highest_and_lowest_ionisation_energies": [1.5e-14, 1.8e-14]}, "kT = 10 eV": {"value": 9.3e-14, "with_the_methods'_highest_and_lowest_ionisation_energies": [9.2e-14, 1e-13]}}, "on_G₀W₀'s_levels": {"G₀W₀_levels_[binding_eV,kinetic_eV,electrons,make-up]": [[12.2, 25.4, 6, "100% Cl 3p"], [13.0, 24.2, 6, "97% Cl 3p"], [13.4, 22.0, 4, "98% Cl 3p"], [15.4, 20.9, 6, "77% Cl 3p"], [18.3, 18.0, 2, "57% Cl 3p, 21% Cl 3s"], [25.9, 15.0, 6, "84% Cl 3s"], [27.2, 11.6, 2, "72% Cl 3s, 23% Si 3s"]], "BEB_cross_section_Å²": {"15 eV": 1.51, "20 eV": 5.39, "30 eV": 10.7, "50 eV": 14.9, "70 eV": 15.6, "100 eV": 14.9, "200 eV": 11.4, "500 eV": 6.52, "1000 eV": 3.9}, "its_peak": {"eV": 70, "Å²": 15.6}, "BEB_rate_coefficient_for_Maxwellian_electrons_m³_per_s": {"kT = 2 eV": 1.9e-16, "kT = 3 eV": 2.2e-15, "kT = 5 eV": 1.8e-14, "kT = 10 eV": 1e-13}, "agreement": "Its first level, at 12.20 eV, is 2% above ωB97M-V's vertical ionisation energy without its spin–orbit shift. Its peak is 9% above that on Hartree–Fock's levels, and its rate at kT = 3 eV is 13% above theirs."}, "in_ωB97M-V": {"dipole_moment_D": 0.0, "mean_polarisability_Å³": 11.5}, "atoms_in_ωB97X-D3(BJ)_Å": "Si 0.000 0.000 0.000; Cl 1.466 -1.112 -0.827; Cl 0.620 1.912 0.170; Cl -0.444 -0.728 1.828; Cl -1.643 -0.074 -1.168", "run_times": ["ωB97X-D3(BJ) relaxations of a neutral species, with its vibrations, and its single points in four functionals and with spin–orbit coupling, and its ions at that structure, its Hartree–Fock orbitals and its dipole in small fields, in PySCF (5 atoms): 387 s on 4 vCPUs (AMD EPYC).", "ωB97X-D3(BJ) single points of a neutral and its cation, with the neutral's Hartree–Fock orbitals and G0W0 levels, in PySCF (5 atoms): 69 s on 4 vCPUs (Intel Xeon)."]}